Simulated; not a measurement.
{"material": "amorphous Tm₀.₇Sr₀.₃O₁.₃₅ on GaN", "family": "amorphous insulators on GaN and silicon carbide", "design": {"channel": "GaN", "host": "Tm", "guest": "Sr", "share": 0.3, "nitrogen": 0}, "what": "one periodic stack of amorphous Tm₀.₇Sr₀.₃O₁.₃₅ and GaN(0001), with two interfaces", "formula": "Ga120Sr13Tm30H18N120O67", "method": "Quenched from the melt with the learned potential PET-MAD, and partly relaxed in r²SCAN (our DFT code) with the channel's inner planes held. The barriers use this stack's line-up, HSE06 edges for the channel, and dielectric-dependent PBE0 edges for the vibrating glass. The channel is two mirrored halves, whose backs are capped with hydrogen and face each other across a gap.", "check_against_measurements": {"summary": "Barriers for holes were compared with 18 photoemission values from three groups, mostly of simple oxides on GaN. A change of insulator within one group's values was 0.63 eV off, against 1.03 eV for predicting no change, but among the metal oxides alone it was hardly better than predicting no change. Barriers for electrons failed the same check (1.6 eV off, no better than no change), and oxynitrides, the interface's own dipole and the other properties are unchecked.", "properties": {"barrier for holes": {"bar": "missed, with an error in a change of 0.63 eV, where 0.5 was allowed and predicting no change gives 1.03", "least_change_taken_as_resolved": "0.65 eV"}}, "failed": {"barrier for electrons": "an error in a change of 1.63 eV, against a bar of 0.50 and 1.60 for predicting no change"}}, "caveats": ["The learned potential treated Tm as Lu. DFT has Tm with its 4f shell in the core, so the edges leave out any 4f levels.", "The hybrid's gaps of these glasses can miss those of real films by about 2 eV either way. Silica's is 9.9 eV against a measured 8.9 (Afanas'ev and Stesmans, 2000), and MgO's barriers on GaN are 2.3 eV for holes and 0.1 for electrons, against a measured 1.2 and 2.8 (Supardan and colleagues, 2019)."], "caution": "Some of these results are doubtful; see the notes after them.", "quench_ps": 13.8, "barriers_ev": {"electrons": 1.876, "holes": 0.26}, "r2scan_gap_at_one_k_point_ev": 1.877, "largest_force_left_ev_angstrom": 0.091, "structure_from_learned_potential": {"lattice_angstrom": [[9.567, 5.524, 0.0], [-9.567, 5.524, 0.0], [0.0, 0.0, 48.036]], "sites_fractional": [["Ga", 0.9993, 0.5012, 0.584], ["Ga", 0.17, 0.8397, 0.583], ["Ga", 0.0012, 0.0018, 0.574], ["Ga", 0.1703, 0.3384, 0.5833], ["Ga", 0.3309, 0.6651, 0.5842], ["Ga", 0.332, 0.1686, 0.5825], ["Ga", 0.505, 0.5054, 0.585], ["Ga", 0.6659, 0.8332, 0.5851], ["Ga", 0.5015, 0.0004, 0.5842], ["Ga", 0.6679, 0.3354, 0.5832], ["Ga", 0.8338, 0.6672, 0.5853], ["Ga", 0.8413, 0.1707, 0.5853], ["N", 0.1662, 0.6695, 0.5707], ["N", 0.3379, 0.004, 0.5702], ["N", 0.1668, 0.17, 0.5687], ["N", 0.3376, 0.5038, 0.5704], ["N", 0.4994, 0.8335, 0.5712], ["N", 0.5007, 0.3355, 0.5707], ["N", 0.6707, 0.6708, 0.5708], ["N", 0.8326, 0.0012, 0.5708], ["N", 0.6705, 0.1662, 0.5715], ["N", 0.8342, 0.5027, 0.5704], ["N", 1.0, 0.8332, 0.5701], ["N", 0.0019, 0.3359, 0.5706], ["Ga", 0.1668, 0.6664, 0.5301], ["Ga", 0.3345, 0.0005, 0.5297], ["Ga", 0.1691, 0.1696, 0.5282], ["Ga", 0.3347, 0.5012, 0.5301], ["Ga", 0.4994, 0.833, 0.5304], ["Ga", 0.5008, 0.3345, 0.5301], ["Ga", 0.6671, 0.6669, 0.5304], ["Ga", 0.83, 0.0, 0.5291], ["Ga", 0.667, 0.1665, 0.5304], ["Ga", 0.8336, 0.5004, 0.53], ["Ga", 0.9995, 0.8301, 0.5288], ["Ga", 0.0001, 0.3338, 0.5301], ["N", 0.0, 0.5, 0.5167], ["N", 0.1667, 0.8333, 0.5167], ["N", 0.0, 0.0, 0.5167], ["N", 0.1667, 0.3333, 0.5167], ["N", 0.3333, 0.6667, 0.5167], ["N", 0.3333, 0.1667, 0.5167], ["N", 0.5, 0.5, 0.5167], ["N", 0.6667, 0.8333, 0.5167], ["N", 0.5, 0.0, 0.5167], ["N", 0.6667, 0.3333, 0.5167], ["N", 0.8333, 0.6667, 0.5167], ["N", 0.8333, 0.1667, 0.5167], ["Ga", 0.0, 0.5, 0.476], ["Ga", 0.1667, 0.8333, 0.476], ["Ga", 0.0, 0.0, 0.476], ["Ga", 0.1667, 0.3333, 0.476], ["Ga", 0.3333, 0.6667, 0.476], ["Ga", 0.3333, 0.1667, 0.476], ["Ga", 0.5, 0.5, 0.476], ["Ga", 0.6667, 0.8333, 0.476], ["Ga", 0.5, 0.0, 0.476], ["Ga", 0.6667, 0.3333, 0.476], ["Ga", 0.8333, 0.6667, 0.476], ["Ga", 0.8333, 0.1667, 0.476], ["N", 0.1667, 0.6667, 0.4626], ["N", 0.3333, 1.0, 0.4626], ["N", 0.1667, 0.1667, 0.4626], ["N", 0.3333, 0.5, 0.4626], ["N", 0.5, 0.8333, 0.4626], ["N", 0.5, 0.3333, 0.4626], ["N", 0.6667, 0.6667, 0.4626], ["N", 0.8333, 1.0, 0.4626], ["N", 0.6667, 0.1667, 0.4626], ["N", 0.8333, 0.5, 0.4626], ["N", 0.0, 0.8333, 0.4626], ["N", 1.0, 0.3333, 0.4626], ["Ga", 0.1667, 0.6667, 0.4219], ["Ga", 0.3333, 1.0, 0.4219], ["Ga", 0.1667, 0.1667, 0.4219], ["Ga", 0.3333, 0.5, 0.4219], ["Ga", 0.5, 0.8333, 0.4219], ["Ga", 0.5, 0.3333, 0.4219], ["Ga", 0.6667, 0.6667, 0.4219], ["Ga", 0.8333, 1.0, 0.4219], ["Ga", 0.6667, 0.1667, 0.4219], ["Ga", 0.8333, 0.5, 0.4219], ["Ga", 0.0, 0.8333, 0.4219], ["Ga", 1.0, 0.3333, 0.4219], ["N", 0.0, 0.5, 0.4086], ["N", 0.1667, 0.8333, 0.4086], ["N", 0.0, 0.0, 0.4086], ["N", 0.1667, 0.3333, 0.4086], ["N", 0.3333, 0.6667, 0.4086], ["N", 0.3333, 0.1667, 0.4086], ["N", 0.5, 0.5, 0.4086], ["N", 0.6667, 0.8333, 0.4086], ["N", 0.5, 0.0, 0.4086], ["N", 0.6667, 0.3333, 0.4086], ["N", 0.8333, 0.6667, 0.4086], ["N", 0.8333, 0.1667, 0.4086], ["Ga", 0.0, 0.5, 0.3678], ["Ga", 0.1667, 0.8333, 0.3678], ["Ga", 0.0, 0.0, 0.3678], ["Ga", 0.1667, 0.3333, 0.3678], ["Ga", 0.3333, 0.6667, 0.3678], ["Ga", 0.3333, 0.1667, 0.3678], ["Ga", 0.5, 0.5, 0.3678], ["Ga", 0.6667, 0.8333, 0.3678], ["Ga", 0.5, 0.0, 0.3678], ["Ga", 0.6667, 0.3333, 0.3678], ["Ga", 0.8333, 0.6667, 0.3678], ["Ga", 0.8333, 0.1667, 0.3678], ["N", 0.1667, 0.6667, 0.3545], ["N", 0.3333, 1.0, 0.3545], ["N", 0.1667, 0.1667, 0.3545], ["N", 0.3333, 0.5, 0.3545], ["N", 0.5, 0.8333, 0.3545], ["N", 0.5, 0.3333, 0.3545], ["N", 0.6667, 0.6667, 0.3545], ["N", 0.8333, 1.0, 0.3545], ["N", 0.6667, 0.1667, 0.3545], ["N", 0.8333, 0.5, 0.3545], ["N", 0.0, 0.8333, 0.3545], ["N", 1.0, 0.3333, 0.3545], ["H", 0.3333, 1.0, 0.3333], ["H", 0.1667, 0.1667, 0.3333], ["H", 0.3333, 0.5, 0.3333], ["H", 0.5, 0.8333, 0.3333], ["H", 0.6667, 0.6667, 0.3333], ["H", 0.6667, 0.1667, 0.3333], ["H", 0.8333, 0.5, 0.3333], ["H", 0.0, 0.8333, 0.3333], ["H", 1.0, 0.3333, 0.3333], ["Ga", 0.0021, 0.4988, 0.9999], ["Ga", 0.1671, 0.8353, 0.0006], ["Ga", 0.0036, 0.0075, 0.9982], ["Ga", 0.1684, 0.3343, 0.0098], ["Ga", 0.3338, 0.6676, 0.0014], ["Ga", 0.34, 0.1749, 0.0001], ["Ga", 0.5009, 0.5049, 0.9999], ["Ga", 0.6719, 0.8344, 0.9976], ["Ga", 0.5024, 0.001, 0.0071], ["Ga", 0.6635, 0.3322, 0.0005], ["Ga", 0.836, 0.6687, 0.999], ["Ga", 0.8352, 0.1632, 0.9961], ["N", 0.1656, 0.6675, 0.0137], ["N", 0.336, 0.0043, 0.0136], ["N", 0.1706, 0.1677, 0.0146], ["N", 0.3346, 0.5025, 0.0152], ["N", 0.5038, 0.834, 0.0135], ["N", 0.5022, 0.3392, 0.0142], ["N", 0.6685, 0.669, 0.013], ["N", 0.8354, 0.0019, 0.0123], ["N", 0.6722, 0.1671, 0.0132], ["N", 0.8348, 0.4984, 0.0128], ["N", 0.003, 0.8403, 0.0129], ["N", 0.9973, 0.3294, 0.0134], ["Ga", 0.166, 0.6666, 0.0542], ["Ga", 0.3322, 0.0004, 0.0548], ["Ga", 0.1665, 0.1637, 0.0553], ["Ga", 0.3361, 0.5022, 0.0557], ["Ga", 0.5016, 0.8322, 0.0547], ["Ga", 0.5004, 0.3345, 0.0542], ["Ga", 0.6676, 0.6675, 0.0535], ["Ga", 0.8336, 0.0003, 0.053], ["Ga", 0.6696, 0.1686, 0.0545], ["Ga", 0.8335, 0.5005, 0.0536], ["Ga", 0.9996, 0.8341, 0.0535], ["Ga", 0.9966, 0.3325, 0.0548], ["N", 0.0, 0.5, 0.0674], ["N", 0.1667, 0.8333, 0.0674], ["N", 0.0, 0.0, 0.0674], ["N", 0.1667, 0.3333, 0.0674], ["N", 0.3333, 0.6667, 0.0674], ["N", 0.3333, 0.1667, 0.0674], ["N", 0.5, 0.5, 0.0674], ["N", 0.6667, 0.8333, 0.0674], ["N", 0.5, 0.0, 0.0674], ["N", 0.6667, 0.3333, 0.0674], ["N", 0.8333, 0.6667, 0.0674], ["N", 0.8333, 0.1667, 0.0674], ["Ga", 0.0, 0.5, 0.1081], ["Ga", 0.1667, 0.8333, 0.1081], ["Ga", 0.0, 0.0, 0.1081], ["Ga", 0.1667, 0.3333, 0.1081], ["Ga", 0.3333, 0.6667, 0.1081], ["Ga", 0.3333, 0.1667, 0.1081], ["Ga", 0.5, 0.5, 0.1081], ["Ga", 0.6667, 0.8333, 0.1081], ["Ga", 0.5, 0.0, 0.1081], ["Ga", 0.6667, 0.3333, 0.1081], ["Ga", 0.8333, 0.6667, 0.1081], ["Ga", 0.8333, 0.1667, 0.1081], ["N", 0.1667, 0.6667, 0.1215], ["N", 0.3333, 1.0, 0.1215], ["N", 0.1667, 0.1667, 0.1215], ["N", 0.3333, 0.5, 0.1215], ["N", 0.5, 0.8333, 0.1215], ["N", 0.5, 0.3333, 0.1215], ["N", 0.6667, 0.6667, 0.1215], ["N", 0.8333, 1.0, 0.1215], ["N", 0.6667, 0.1667, 0.1215], ["N", 0.8333, 0.5, 0.1215], ["N", 0.0, 0.8333, 0.1215], ["N", 1.0, 0.3333, 0.1215], ["Ga", 0.1667, 0.6667, 0.1622], ["Ga", 0.3333, 1.0, 0.1622], ["Ga", 0.1667, 0.1667, 0.1622], ["Ga", 0.3333, 0.5, 0.1622], ["Ga", 0.5, 0.8333, 0.1622], ["Ga", 0.5, 0.3333, 0.1622], ["Ga", 0.6667, 0.6667, 0.1622], ["Ga", 0.8333, 1.0, 0.1622], ["Ga", 0.6667, 0.1667, 0.1622], ["Ga", 0.8333, 0.5, 0.1622], ["Ga", 0.0, 0.8333, 0.1622], ["Ga", 1.0, 0.3333, 0.1622], ["N", 0.0, 0.5, 0.1755], ["N", 0.1667, 0.8333, 0.1755], ["N", 0.0, 0.0, 0.1755], ["N", 0.1667, 0.3333, 0.1755], ["N", 0.3333, 0.6667, 0.1755], ["N", 0.3333, 0.1667, 0.1755], ["N", 0.5, 0.5, 0.1755], ["N", 0.6667, 0.8333, 0.1755], ["N", 0.5, 0.0, 0.1755], ["N", 0.6667, 0.3333, 0.1755], ["N", 0.8333, 0.6667, 0.1755], ["N", 0.8333, 0.1667, 0.1755], ["Ga", 0.0, 0.5, 0.2163], ["Ga", 0.1667, 0.8333, 0.2163], ["Ga", 0.0, 0.0, 0.2163], ["Ga", 0.1667, 0.3333, 0.2163], ["Ga", 0.3333, 0.6667, 0.2163], ["Ga", 0.3333, 0.1667, 0.2163], ["Ga", 0.5, 0.5, 0.2163], ["Ga", 0.6667, 0.8333, 0.2163], ["Ga", 0.5, 0.0, 0.2163], ["Ga", 0.6667, 0.3333, 0.2163], ["Ga", 0.8333, 0.6667, 0.2163], ["Ga", 0.8333, 0.1667, 0.2163], ["N", 0.1667, 0.6667, 0.2296], ["N", 0.3333, 1.0, 0.2296], ["N", 0.1667, 0.1667, 0.2296], ["N", 0.3333, 0.5, 0.2296], ["N", 0.5, 0.8333, 0.2296], ["N", 0.5, 0.3333, 0.2296], ["N", 0.6667, 0.6667, 0.2296], ["N", 0.8333, 1.0, 0.2296], ["N", 0.6667, 0.1667, 0.2296], ["N", 0.8333, 0.5, 0.2296], ["N", 0.0, 0.8333, 0.2296], ["N", 1.0, 0.3333, 0.2296], ["H", 0.3333, 1.0, 0.2508], ["H", 0.1667, 0.1667, 0.2508], ["H", 0.3333, 0.5, 0.2508], ["H", 0.5, 0.8333, 0.2508], ["H", 0.6667, 0.6667, 0.2508], ["H", 0.6667, 0.1667, 0.2508], ["H", 0.8333, 0.5, 0.2508], ["H", 0.0, 0.8333, 0.2508], ["H", 1.0, 0.3333, 0.2508], ["Tm", 0.8189, 0.3509, 0.9407], ["Tm", 0.8595, 0.5881, 0.7699], ["O", 0.5883, 0.3231, 0.864], ["O", 0.8542, 0.7582, 0.7467], ["Tm", 0.8416, 0.9934, 0.9304], ["O", 0.9284, 0.4486, 0.7883], ["O", 0.08, 0.8773, 0.8497], ["O", 0.4421, 0.2368, 0.6668], ["Tm", 0.4949, 0.6895, 0.9338], ["Tm", 0.3402, 0.0307, 0.6468], ["Tm", 0.6258, 0.7032, 0.8725], ["O", 0.7155, 0.8011, 0.8316], ["Tm", 0.2791, 0.1627, 0.7011], ["Sr", 0.5314, 0.5837, 0.8032], ["Tm", 0.3516, 0.3416, 0.6439], ["O", 0.1331, 0.4311, 0.7474], ["O", 0.8553, 0.169, 0.6242], ["O", 0.3341, 0.6611, 0.9642], ["Tm", 0.6879, 0.1731, 0.642], ["O", 0.0132, 0.5946, 0.6749], ["O", 0.338, 0.8431, 0.6701], ["O", 0.6754, 0.8423, 0.9598], ["O", 0.0101, 0.7709, 0.7958], ["O", 0.7342, 0.5535, 0.8054], ["Sr", 0.4662, 0.1143, 0.7624], ["O", 0.0538, 0.2949, 0.8235], ["O", 0.6343, 0.2983, 0.9633], ["O", 0.3951, 0.9296, 0.8437], ["Tm", 0.1874, 0.0083, 0.9399], ["O", 0.8418, 0.1718, 0.9574], ["O", 0.1889, 0.8465, 0.9625], ["O", 0.453, 0.1162, 0.7123], ["Tm", 0.2635, 0.6722, 0.7598], ["O", 0.3141, 0.6657, 0.6228], ["O", 0.0178, 0.4782, 0.9617], ["O", 0.174, 0.2426, 0.6746], ["O", 0.6843, 0.3315, 0.6212], ["O", 0.5243, 0.5434, 0.9063], ["Tm", 0.8261, 0.5, 0.6488], ["Tm", 0.6077, 0.3424, 0.7024], ["Tm", 0.1706, 0.6677, 0.9412], ["Sr", 0.0421, 0.3484, 0.6532], ["Sr", 0.5975, 0.9454, 0.8186], ["O", 0.3933, 0.8788, 0.7481], ["O", 0.4312, 0.3679, 0.7198], ["O", 0.0307, 0.0591, 0.9611], ["Tm", 0.7955, 0.4562, 0.8802], ["O", 0.4766, 0.5073, 0.9623], ["O", 0.6624, 0.8531, 0.9042], ["Tm", 0.1878, 0.2022, 0.8095], ["Tm", 0.4818, 0.8007, 0.6476], ["O", 0.1814, 0.3326, 0.6205], ["O", 0.2514, 0.1999, 0.8508], ["Sr", 0.5346, 0.087, 0.8806], ["O", 0.8112, 0.283, 0.8995], ["O", 0.7753, 0.3081, 0.6761], ["O", 0.7544, 0.4348, 0.7362], ["Tm", 0.0787, 0.4941, 0.8175], ["Tm", 0.6872, 0.6897, 0.6505], ["Sr", 0.9075, 0.2232, 0.7752], ["Tm", 0.9215, 0.2442, 0.8659], ["O", 0.2375, 0.6947, 0.8032], ["O", 0.8523, 0.6731, 0.9623], ["O", 0.1165, 0.6941, 0.7328], ["O", 0.6616, 0.8369, 0.623], ["O", 0.9835, 0.9117, 0.9148], ["Tm", 0.1586, 0.698, 0.6433], ["Tm", 0.4216, 0.368, 0.8722], ["O", 0.1713, 0.8632, 0.6209], ["O", 0.3078, 0.2522, 0.9101], ["O", 0.4368, 0.6219, 0.7556], ["O", 0.7277, 0.1334, 0.8483], ["O", 0.503, 0.0023, 0.6242], ["Tm", 0.3124, 0.4104, 0.7488], ["O", 0.9557, 0.4629, 0.8523], ["O", 0.5188, 0.6809, 0.6751], ["O", 0.7094, 0.5433, 0.6792], ["Sr", 0.2077, 0.7598, 0.8774], ["O", 0.8421, 0.6711, 0.6234], ["Tm", 0.5071, 0.3702, 0.9377], ["O", 0.998, 0.155, 0.897], ["Sr", 0.623, 0.6817, 0.719], ["O", 0.0012, 0.5076, 0.6223], ["O", 0.1762, 0.9678, 0.6757], ["O", 0.4559, 0.5445, 0.8496], ["Sr", 0.0186, 0.016, 0.6478], ["O", 0.3363, 0.1881, 0.9625], ["Sr", 0.7066, 0.3155, 0.8184], ["Tm", 0.2916, 0.8924, 0.7128], ["O", 0.3169, 0.6849, 0.9107], ["O", 0.2674, 0.9805, 0.9013], ["Sr", 0.9618, 0.7677, 0.7016], ["O", 0.7928, 0.6538, 0.8725], ["O", 0.2504, 0.0462, 0.7922], ["O", 0.717, 0.4571, 0.9198], ["O", 0.2968, 0.1577, 0.6197], ["Sr", 0.9689, 0.4587, 0.7173], ["Tm", 0.0483, 0.9322, 0.7655], ["Tm", 0.8606, 0.6887, 0.9204], ["O", 0.8396, 0.8535, 0.6756], ["Sr", 0.1468, 0.2967, 0.9359], ["O", 0.0052, 0.6254, 0.9097], ["Tm", 0.87, 0.7419, 0.8312], ["Tm", 0.2209, 0.8829, 0.8173], ["O", 0.1748, 0.9933, 0.7302], ["Tm", 0.1325, 0.0451, 0.8806], ["O", 0.6626, 0.1333, 0.7866], ["O", 0.0228, 0.0939, 0.7791], ["O", 0.3503, 0.3586, 0.7874], ["O", 0.5175, 0.5117, 0.6228]]}, "structure_after_r2scan": {"lattice_angstrom": [[9.567, 5.524, 0.0], [-9.567, 5.524, 0.0], [0.0, 0.0, 48.036]], "sites_fractional": [["Ga", 0.9975, 0.5003, 0.584], ["Ga", 0.1689, 0.8401, 0.5826], ["Ga", 0.0002, 0.0, 0.5743], ["Ga", 0.1697, 0.3373, 0.5835], ["Ga", 0.3269, 0.6627, 0.5843], ["Ga", 0.3314, 0.1686, 0.5829], ["Ga", 0.504, 0.5037, 0.5845], ["Ga", 0.6632, 0.8315, 0.5853], ["Ga", 0.4997, 0.9982, 0.5845], ["Ga", 0.6662, 0.3311, 0.5836], ["Ga", 0.8322, 0.6651, 0.5855], ["Ga", 0.8417, 0.1698, 0.5851], ["N", 0.164, 0.669, 0.5705], ["N", 0.3379, 0.0046, 0.5701], ["N", 0.1656, 0.1687, 0.5687], ["N", 0.3367, 0.503, 0.5703], ["N", 0.4965, 0.831, 0.5713], ["N", 0.5008, 0.3341, 0.5707], ["N", 0.6701, 0.6704, 0.5708], ["N", 0.8311, 0.9991, 0.5708], ["N", 0.6699, 0.1633, 0.5714], ["N", 0.8312, 0.4999, 0.5705], ["N", 0.9978, 0.8312, 0.5698], ["N", 0.0019, 0.3359, 0.5705], ["Ga", 0.1665, 0.6663, 0.5302], ["Ga", 0.3349, 0.0009, 0.5299], ["Ga", 0.169, 0.1696, 0.5285], ["Ga", 0.3345, 0.5011, 0.5302], ["Ga", 0.499, 0.8327, 0.5306], ["Ga", 0.5008, 0.3343, 0.5303], ["Ga", 0.6671, 0.667, 0.5306], ["Ga", 0.8298, 0.9998, 0.5294], ["Ga", 0.6668, 0.1661, 0.5306], ["Ga", 0.8331, 0.5, 0.5303], ["Ga", 0.9991, 0.8298, 0.5289], ["Ga", 0.0002, 0.3339, 0.5302], ["N", 0.0, 0.5, 0.5167], ["N", 0.1667, 0.8333, 0.5167], ["N", 0.0, 0.0, 0.5167], ["N", 0.1667, 0.3333, 0.5167], ["N", 0.3333, 0.6667, 0.5167], ["N", 0.3333, 0.1667, 0.5167], ["N", 0.5, 0.5, 0.5167], ["N", 0.6667, 0.8333, 0.5167], ["N", 0.5, 0.0, 0.5167], ["N", 0.6667, 0.3333, 0.5167], ["N", 0.8333, 0.6667, 0.5167], ["N", 0.8333, 0.1667, 0.5167], ["Ga", 0.0, 0.5, 0.476], ["Ga", 0.1667, 0.8333, 0.476], ["Ga", 0.0, 0.0, 0.476], ["Ga", 0.1667, 0.3333, 0.476], ["Ga", 0.3333, 0.6667, 0.476], ["Ga", 0.3333, 0.1667, 0.476], ["Ga", 0.5, 0.5, 0.476], ["Ga", 0.6667, 0.8333, 0.476], ["Ga", 0.5, 0.0, 0.476], ["Ga", 0.6667, 0.3333, 0.476], ["Ga", 0.8333, 0.6667, 0.476], ["Ga", 0.8333, 0.1667, 0.476], ["N", 0.1667, 0.6667, 0.4626], ["N", 0.3333, 1.0, 0.4626], ["N", 0.1667, 0.1667, 0.4626], ["N", 0.3333, 0.5, 0.4626], ["N", 0.5, 0.8333, 0.4626], ["N", 0.5, 0.3333, 0.4626], ["N", 0.6667, 0.6667, 0.4626], ["N", 0.8333, 1.0, 0.4626], ["N", 0.6667, 0.1667, 0.4626], ["N", 0.8333, 0.5, 0.4626], ["N", 0.0, 0.8333, 0.4626], ["N", 1.0, 0.3333, 0.4626], ["Ga", 0.1667, 0.6667, 0.4219], ["Ga", 0.3333, 1.0, 0.4219], ["Ga", 0.1667, 0.1667, 0.4219], ["Ga", 0.3333, 0.5, 0.4219], ["Ga", 0.5, 0.8333, 0.4219], ["Ga", 0.5, 0.3333, 0.4219], ["Ga", 0.6667, 0.6667, 0.4219], ["Ga", 0.8333, 1.0, 0.4219], ["Ga", 0.6667, 0.1667, 0.4219], ["Ga", 0.8333, 0.5, 0.4219], ["Ga", 0.0, 0.8333, 0.4219], ["Ga", 1.0, 0.3333, 0.4219], ["N", 0.0, 0.5, 0.4086], ["N", 0.1667, 0.8333, 0.4086], ["N", 0.0, 0.0, 0.4086], ["N", 0.1667, 0.3333, 0.4086], ["N", 0.3333, 0.6667, 0.4086], ["N", 0.3333, 0.1667, 0.4086], ["N", 0.5, 0.5, 0.4086], ["N", 0.6667, 0.8333, 0.4086], ["N", 0.5, 0.0, 0.4086], ["N", 0.6667, 0.3333, 0.4086], ["N", 0.8333, 0.6667, 0.4086], ["N", 0.8333, 0.1667, 0.4086], ["Ga", 0.0, 0.5, 0.3678], ["Ga", 0.1667, 0.8333, 0.3678], ["Ga", 0.0, 0.0, 0.3678], ["Ga", 0.1667, 0.3333, 0.3678], ["Ga", 0.3333, 0.6667, 0.3678], ["Ga", 0.3333, 0.1667, 0.3678], ["Ga", 0.5, 0.5, 0.3678], ["Ga", 0.6667, 0.8333, 0.3678], ["Ga", 0.5, 0.0, 0.3678], ["Ga", 0.6667, 0.3333, 0.3678], ["Ga", 0.8333, 0.6667, 0.3678], ["Ga", 0.8333, 0.1667, 0.3678], ["N", 0.1667, 0.6667, 0.3545], ["N", 0.3333, 1.0, 0.3545], ["N", 0.1667, 0.1667, 0.3545], ["N", 0.3333, 0.5, 0.3545], ["N", 0.5, 0.8333, 0.3545], ["N", 0.5, 0.3333, 0.3545], ["N", 0.6667, 0.6667, 0.3545], ["N", 0.8333, 1.0, 0.3545], ["N", 0.6667, 0.1667, 0.3545], ["N", 0.8333, 0.5, 0.3545], ["N", 0.0, 0.8333, 0.3545], ["N", 1.0, 0.3333, 0.3545], ["H", 0.3333, 1.0, 0.3333], ["H", 0.1667, 0.1667, 0.3333], ["H", 0.3333, 0.5, 0.3333], ["H", 0.5, 0.8333, 0.3333], ["H", 0.6667, 0.6667, 0.3333], ["H", 0.6667, 0.1667, 0.3333], ["H", 0.8333, 0.5, 0.3333], ["H", 0.0, 0.8333, 0.3333], ["H", 1.0, 0.3333, 0.3333], ["Ga", 0.0039, 0.4987, 1.0], ["Ga", 0.1681, 0.8363, 0.0005], ["Ga", 0.004, 0.0081, 0.998], ["Ga", 0.1696, 0.3343, 0.0088], ["Ga", 0.3346, 0.6685, 0.0015], ["Ga", 0.3415, 0.1738, 0.0006], ["Ga", 0.5026, 0.5048, 0.0001], ["Ga", 0.6718, 0.8343, 0.998], ["Ga", 0.5033, 0.0013, 0.0066], ["Ga", 0.6653, 0.333, 0.0004], ["Ga", 0.8372, 0.6669, 0.9987], ["Ga", 0.8363, 0.1644, 0.9955], ["N", 0.1666, 0.6686, 0.0138], ["N", 0.3369, 0.0034, 0.0141], ["N", 0.1718, 0.1679, 0.0146], ["N", 0.3357, 0.5028, 0.015], ["N", 0.5045, 0.8346, 0.0138], ["N", 0.5038, 0.3394, 0.0145], ["N", 0.6707, 0.6692, 0.0131], ["N", 0.8362, 0.0029, 0.0123], ["N", 0.673, 0.1671, 0.0131], ["N", 0.8367, 0.4981, 0.0131], ["N", 0.0029, 0.8402, 0.0127], ["N", 0.9988, 0.3292, 0.0135], ["Ga", 0.1659, 0.6668, 0.054], ["Ga", 0.3324, 0.0002, 0.0547], ["Ga", 0.1665, 0.164, 0.0549], ["Ga", 0.3357, 0.5018, 0.0553], ["Ga", 0.5016, 0.8325, 0.0545], ["Ga", 0.5008, 0.3347, 0.0542], ["Ga", 0.668, 0.6675, 0.0533], ["Ga", 0.8337, 0.0007, 0.0528], ["Ga", 0.6697, 0.1685, 0.0541], ["Ga", 0.8336, 0.5005, 0.0535], ["Ga", 0.9994, 0.8342, 0.0532], ["Ga", 0.9969, 0.3323, 0.0544], ["N", 0.0, 0.5, 0.0674], ["N", 0.1667, 0.8333, 0.0674], ["N", 0.0, 0.0, 0.0674], ["N", 0.1667, 0.3333, 0.0674], ["N", 0.3333, 0.6667, 0.0674], ["N", 0.3333, 0.1667, 0.0674], ["N", 0.5, 0.5, 0.0674], ["N", 0.6667, 0.8333, 0.0674], ["N", 0.5, 0.0, 0.0674], ["N", 0.6667, 0.3333, 0.0674], ["N", 0.8333, 0.6667, 0.0674], ["N", 0.8333, 0.1667, 0.0674], ["Ga", 0.0, 0.5, 0.1081], ["Ga", 0.1667, 0.8333, 0.1081], ["Ga", 0.0, 0.0, 0.1081], ["Ga", 0.1667, 0.3333, 0.1081], ["Ga", 0.3333, 0.6667, 0.1081], ["Ga", 0.3333, 0.1667, 0.1081], ["Ga", 0.5, 0.5, 0.1081], ["Ga", 0.6667, 0.8333, 0.1081], ["Ga", 0.5, 0.0, 0.1081], ["Ga", 0.6667, 0.3333, 0.1081], ["Ga", 0.8333, 0.6667, 0.1081], ["Ga", 0.8333, 0.1667, 0.1081], ["N", 0.1667, 0.6667, 0.1215], ["N", 0.3333, 1.0, 0.1215], ["N", 0.1667, 0.1667, 0.1215], ["N", 0.3333, 0.5, 0.1215], ["N", 0.5, 0.8333, 0.1215], ["N", 0.5, 0.3333, 0.1215], ["N", 0.6667, 0.6667, 0.1215], ["N", 0.8333, 1.0, 0.1215], ["N", 0.6667, 0.1667, 0.1215], ["N", 0.8333, 0.5, 0.1215], ["N", 0.0, 0.8333, 0.1215], ["N", 1.0, 0.3333, 0.1215], ["Ga", 0.1667, 0.6667, 0.1622], ["Ga", 0.3333, 1.0, 0.1622], ["Ga", 0.1667, 0.1667, 0.1622], ["Ga", 0.3333, 0.5, 0.1622], ["Ga", 0.5, 0.8333, 0.1622], ["Ga", 0.5, 0.3333, 0.1622], ["Ga", 0.6667, 0.6667, 0.1622], ["Ga", 0.8333, 1.0, 0.1622], ["Ga", 0.6667, 0.1667, 0.1622], ["Ga", 0.8333, 0.5, 0.1622], ["Ga", 0.0, 0.8333, 0.1622], ["Ga", 1.0, 0.3333, 0.1622], ["N", 0.0, 0.5, 0.1755], ["N", 0.1667, 0.8333, 0.1755], ["N", 0.0, 0.0, 0.1755], ["N", 0.1667, 0.3333, 0.1755], ["N", 0.3333, 0.6667, 0.1755], ["N", 0.3333, 0.1667, 0.1755], ["N", 0.5, 0.5, 0.1755], ["N", 0.6667, 0.8333, 0.1755], ["N", 0.5, 0.0, 0.1755], ["N", 0.6667, 0.3333, 0.1755], ["N", 0.8333, 0.6667, 0.1755], ["N", 0.8333, 0.1667, 0.1755], ["Ga", 0.0, 0.5, 0.2163], ["Ga", 0.1667, 0.8333, 0.2163], ["Ga", 0.0, 0.0, 0.2163], ["Ga", 0.1667, 0.3333, 0.2163], ["Ga", 0.3333, 0.6667, 0.2163], ["Ga", 0.3333, 0.1667, 0.2163], ["Ga", 0.5, 0.5, 0.2163], ["Ga", 0.6667, 0.8333, 0.2163], ["Ga", 0.5, 0.0, 0.2163], ["Ga", 0.6667, 0.3333, 0.2163], ["Ga", 0.8333, 0.6667, 0.2163], ["Ga", 0.8333, 0.1667, 0.2163], ["N", 0.1667, 0.6667, 0.2296], ["N", 0.3333, 1.0, 0.2296], ["N", 0.1667, 0.1667, 0.2296], ["N", 0.3333, 0.5, 0.2296], ["N", 0.5, 0.8333, 0.2296], ["N", 0.5, 0.3333, 0.2296], ["N", 0.6667, 0.6667, 0.2296], ["N", 0.8333, 1.0, 0.2296], ["N", 0.6667, 0.1667, 0.2296], ["N", 0.8333, 0.5, 0.2296], ["N", 0.0, 0.8333, 0.2296], ["N", 1.0, 0.3333, 0.2296], ["H", 0.3333, 1.0, 0.2508], ["H", 0.1667, 0.1667, 0.2508], ["H", 0.3333, 0.5, 0.2508], ["H", 0.5, 0.8333, 0.2508], ["H", 0.6667, 0.6667, 0.2508], ["H", 0.6667, 0.1667, 0.2508], ["H", 0.8333, 0.5, 0.2508], ["H", 0.0, 0.8333, 0.2508], ["H", 1.0, 0.3333, 0.2508], ["Tm", 0.8237, 0.3641, 0.9397], ["Tm", 0.841, 0.5706, 0.7696], ["O", 0.5623, 0.3036, 0.8639], ["O", 0.833, 0.7393, 0.7456], ["Tm", 0.834, 0.9855, 0.9301], ["O", 0.9026, 0.4272, 0.7885], ["O", 0.0597, 0.8557, 0.8495], ["O", 0.4324, 0.2356, 0.6675], ["Tm", 0.4883, 0.6798, 0.9341], ["Tm", 0.339, 0.0337, 0.6469], ["Tm", 0.6047, 0.6826, 0.8723], ["O", 0.694, 0.7827, 0.8315], ["Tm", 0.266, 0.1556, 0.7012], ["Sr", 0.5113, 0.5688, 0.8029], ["Tm", 0.3523, 0.3491, 0.6452], ["O", 0.1135, 0.4221, 0.748], ["O", 0.862, 0.1674, 0.6236], ["O", 0.3352, 0.6674, 0.9645], ["Tm", 0.6895, 0.1579, 0.6425], ["O", 0.0026, 0.5888, 0.6747], ["O", 0.3291, 0.837, 0.6697], ["O", 0.6704, 0.8405, 0.9605], ["O", 0.9909, 0.7534, 0.7951], ["O", 0.7131, 0.5361, 0.805], ["Sr", 0.4457, 0.102, 0.7625], ["O", 0.0264, 0.2722, 0.8234], ["O", 0.6384, 0.3037, 0.9635], ["O", 0.3731, 0.9099, 0.844], ["Tm", 0.1859, 0.0136, 0.9392], ["O", 0.8441, 0.1763, 0.957], ["O", 0.1896, 0.8508, 0.9627], ["O", 0.4371, 0.1051, 0.7119], ["Tm", 0.246, 0.6601, 0.7596], ["O", 0.2994, 0.6607, 0.6224], ["O", 0.0248, 0.4787, 0.9623], ["O", 0.1669, 0.2438, 0.6749], ["O", 0.6799, 0.3146, 0.6213], ["O", 0.4969, 0.5213, 0.9061], ["Tm", 0.8154, 0.4878, 0.649], ["Tm", 0.5944, 0.3283, 0.7024], ["Tm", 0.1698, 0.6706, 0.9412], ["Sr", 0.0452, 0.3559, 0.653], ["Sr", 0.5744, 0.9277, 0.8191], ["O", 0.3748, 0.8681, 0.7482], ["O", 0.4225, 0.3601, 0.7203], ["O", 0.0294, 0.0617, 0.9611], ["Tm", 0.7704, 0.4367, 0.8788], ["O", 0.4788, 0.5066, 0.9627], ["O", 0.6576, 0.8318, 0.9053], ["Tm", 0.1631, 0.1842, 0.8092], ["Tm", 0.4678, 0.7876, 0.6476], ["O", 0.1821, 0.3347, 0.6205], ["O", 0.2267, 0.1804, 0.8508], ["Sr", 0.507, 0.07, 0.8806], ["O", 0.8006, 0.2763, 0.8995], ["O", 0.7677, 0.2986, 0.6759], ["O", 0.738, 0.4133, 0.7364], ["Tm", 0.0585, 0.4747, 0.8164], ["Tm", 0.6829, 0.6855, 0.6502], ["Sr", 0.8799, 0.2031, 0.7744], ["Tm", 0.8999, 0.2276, 0.8652], ["O", 0.2199, 0.6791, 0.8031], ["O", 0.8526, 0.6567, 0.9622], ["O", 0.097, 0.6849, 0.7331], ["O", 0.6542, 0.8349, 0.6232], ["O", 0.9729, 0.903, 0.9162], ["Tm", 0.1453, 0.7018, 0.6432], ["Tm", 0.3961, 0.348, 0.8723], ["O", 0.1683, 0.8706, 0.6198], ["O", 0.2848, 0.2263, 0.9112], ["O", 0.4174, 0.6057, 0.755], ["O", 0.7027, 0.1192, 0.8486], ["O", 0.4981, 0.9957, 0.6241], ["Tm", 0.2895, 0.3942, 0.7486], ["O", 0.9379, 0.4479, 0.8518], ["O", 0.501, 0.6569, 0.6734], ["O", 0.7007, 0.5366, 0.6792], ["Sr", 0.1879, 0.7345, 0.8764], ["O", 0.8393, 0.6662, 0.6236], ["Tm", 0.4976, 0.3621, 0.9375], ["O", 0.9786, 0.1382, 0.8962], ["Sr", 0.601, 0.654, 0.7191], ["O", 0.9948, 0.5063, 0.622], ["O", 0.1676, 0.9621, 0.6745], ["O", 0.4329, 0.5247, 0.8491], ["Sr", 0.014, 0.0188, 0.6474], ["O", 0.342, 0.1823, 0.9633], ["Sr", 0.6827, 0.2975, 0.8179], ["Tm", 0.2746, 0.8815, 0.7125], ["O", 0.3095, 0.6745, 0.9103], ["O", 0.2468, 0.9562, 0.9007], ["Sr", 0.9472, 0.7613, 0.701], ["O", 0.7763, 0.6389, 0.8723], ["O", 0.2272, 0.0307, 0.7916], ["O", 0.7029, 0.45, 0.9188], ["O", 0.3005, 0.1654, 0.6199], ["Sr", 0.9545, 0.4497, 0.7169], ["Tm", 0.0284, 0.9163, 0.7646], ["Tm", 0.853, 0.6791, 0.9199], ["O", 0.8315, 0.8545, 0.6744], ["Sr", 0.1261, 0.2933, 0.9329], ["O", 0.9909, 0.603, 0.9115], ["Tm", 0.8492, 0.7233, 0.8305], ["Tm", 0.2005, 0.8658, 0.8167], ["O", 0.1568, 0.9825, 0.7292], ["Tm", 0.1098, 0.0209, 0.88], ["O", 0.637, 0.114, 0.787], ["O", 0.0003, 0.0781, 0.778], ["O", 0.3249, 0.3461, 0.7878], ["O", 0.5194, 0.5114, 0.6221]]}, "definitions": "The barrier for holes is the channel's valence edge less the insulator's, and that for electrons is the insulator's conduction edge less the channel's. By our own rule, the glass's valence edge passes over one filled level for every 20 anions, which in oxides usually puts it 0.2 to 0.7 eV under the highest, and with nitrogen can put it further. Its conduction edge passes over up to as many empty levels that are spread over fewer than ten atoms.", "notes_on_the_results": {"known_limit": "Against 12 measured cases on GaN and SiC, ten of this method's conduction edges were within about 0.8 eV, as often high as low. MgO's was about 3 eV too low, and that of an oxide of Al and Ti 1.5 eV too high. So a change in the barrier for electrons between insulators was no better than predicting none. Where our DFT code holds a lanthanide's 4f shell in the core, it uses pslibrary's PAW files with an added f projector. That projector was set by agreement with VASP, so a repeat in VASP isn't wholly independent. "}, "run_times": ["r²SCAN and HSE06 on the channel's crystal in our DFT code (4 atoms): 11 s on 16 vCPUs (Intel Xeon).", "melt, quench and vibrations of the glass with PET-MAD, 6 runs (101 atoms): 1,858 to 2,205 s each on 4 vCPUs (AMD EPYC).", "r²SCAN relaxation of the glass in our DFT code, 6 runs (101 atoms): 130 to 742 s each on 16 vCPUs (AMD EPYC, Intel Xeon).", "levels of the glass in our DFT code, once with HSE06 and twice with dielectric-dependent PBE0, 6 runs (101 atoms): 236 to 403 s each on 16 vCPUs (AMD EPYC, Intel Xeon).", "melt and quench of the insulator on the channel with PET-MAD, 10 runs (278 atoms): 1,214 to 5,338 s each on 16 vCPUs (AMD EPYC, Intel Xeon).", "r²SCAN relaxation of the stack in our DFT code, 10 runs (368 atoms): 481 to 932 s each on 16 vCPUs (AMD EPYC, Intel Xeon)."]}